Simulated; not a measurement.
{"material": "amorphous SiO₂/largely crystalline HfO₂ with an oxide layer of 75% Ge and 25% In", "family": "dipole layers between amorphous silica and largely crystalline hafnia", "design": {"dopant": "In", "codopant": "Ge", "share": 75}, "added_cations_1e14_per_cm2": {"Ge": 5.44, "In": 1.81}, "method": "Learned potentials made this structure. NEP89 quenched the two films, and PET-MAD relaxed them, and then, with every mass set to 25 u, melted the middle of the stack at 5000 K, held it at 3200 K for 4.5 ps, cooled it to 1400 K in 9 ps and then to 100 K, and relaxed it. r²SCAN at 500 eV (PAW, Γ point, dipole correction) then relaxed it for up to 12 steps, towards 0.12 eV/Å. Atoms tagged 0 stayed where the potentials put them, and those tagged 2 moved as one body. The undoped stacks' and crystalline oxides' values were calculated beforehand in the DFT code, with the same PAW files. A threshold shift is the vacuum step of a blank, which is the same stack with a layer of HfO₂, less this stack's.", "check_against_measurements": "This method missed its check: for six elements, differences between mean shifts were 0.32 V off, where 0.25 was allowed and predicting no change gives 0.44. That supports a large change's direction, and not its size. The other quantities are unchecked. No measured shift was compared for Ge. No measured shift was compared for In.", "limits": "There is no silicon channel, gate metal or fixed charge, and the layer was put at the interface by hand. The potentials have no explicit long-range electrostatics. PET-MAD's energies favour large dipoles more than r²SCAN's do, so it probably exaggerates differences between layers. The slab's free faces can set its gap. The melt's height is fixed by an assumed volume for each oxide, which the added thickness mostly repeats.", "note": "This is one small glass. Its step scatters from glass to glass by 0.6 to 1.2 V, depending on the layer, so only the mean of many is a prediction. A state's shares are as the DFT code divides it among the atoms, and another division would give other shares.", "zero_of_the_shifts": "The blank only adds HfO₂ to HfO₂, which should shift nothing, yet its vacuum step lies 0.26 ± 0.05 V from that of the stack with no layer, for an unknown cause. So the zero of these shifts is unsure by about that much, and those from the blank were mostly more negative than the measured ones. This layer's mean shift is negative from the blank and positive from the stack with no layer, so the calculation doesn't show which way it moves a threshold.", "threshold_shift_of_all_cells_V": {"mean": -0.107, "standard_error": 0.071, "cells": 124, "mean_from_the_stack_with_no_layer": 0.168}, "r2SCAN": {"vacuum_step_hafnia_less_silica_eV": -2.107, "slab_gap_eV": 4.064, "highest_filled_state_shares": {"Si": 0.02, "O": 0.94, "Hf": 0.02, "Ge": 0.01, "In": 0.0}, "lowest_empty_state_shares": {"Si": 0.04, "O": 0.5, "Hf": 0.26, "Ge": 0.08, "In": 0.12}, "threshold_shift_V": 0.132, "largest_force_left_eV_per_angstrom": 0.061, "dopants": {"Ge": {"effective_coordination_number": 3.94, "oxygen_bond_angstrom": 1.745, "share_of_its_oxygens_on_Si": 0.48, "share_of_its_oxygens_on_Hf": 0.43}, "In": {"effective_coordination_number": 3.91, "oxygen_bond_angstrom": 2.068, "share_of_its_oxygens_on_Si": 0.62, "share_of_its_oxygens_on_Hf": 0.38}}, "Si_O_Si_bridges": 37, "oxygens_on_one_Si": 22, "O_O_bonds": 0}, "structure_from_the_learned_potentials": {"cell_angstrom": [10.5, 10.5, 29.0], "elements": "Si Si O O O Si O Si Si O O Si O O Si O O O O O O Si O O Si Si Si Si O O O Si O O O O Si O Si O O O O O Si O O O Si O O Si O Si O O Si O O O Si O Si O O O O O Si O Si O O O O Hf O Hf O Hf O O Hf O Hf Hf O O Hf O O O Hf O Hf O Hf O O O Hf O Hf O Hf Hf O Hf O O O O O O O O O O O O Hf O O O O Hf Hf O O Hf O O O Hf Hf Hf O Hf O O Hf O O O Ge O O O O O O O In O In Ge Ge Ge O O Ge O O Ge O O O", "tags": "01101100010001111011011010111101100111011111110010010011101000001100010021211111222212222112121221111122111221211121212122121212122221222111221111111111111111111111111", "positions_angstrom": [[5.265, 9.789, 6.15], [7.541, 5.776, 9.221], [7.767, 4.267, 14.142], [4.364, 3.748, 6.555], [8.584, 5.125, 10.318], [0.78, 3.293, 12.647], [2.082, 4.79, 7.205], [4.171, 7.804, 8.163], [0.012, 1.104, 6.877], [5.764, 9.183, 11.206], [4.382, 6.175, 7.882], [0.307, 8.926, 5.885], [2.952, 1.602, 7.36], [7.262, 2.068, 12.362], [9.528, 9.157, 11.061], [5.36, 3.681, 13.474], [5.566, 7.376, 16.063], [5.263, 8.869, 7.527], [9.617, 2.567, 10.647], [8.462, 10.37, 11.08], [6.665, 4.502, 8.675], [5.4, 7.69, 10.734], [1.784, 2.93, 9.099], [0.81, 10.486, 5.988], [9.58, 9.822, 14.899], [8.231, 9.89, 6.122], [6.239, 4.597, 14.466], [4.706, 6.946, 13.534], [2.063, 3.936, 13.402], [1.227, 1.772, 12.263], [0.596, 0.721, 8.375], [5.714, 2.654, 12.278], [10.075, 3.268, 13.725], [3.448, 6.298, 5.514], [4.139, 8.991, 5.224], [7.416, 1.99, 9.536], [0.93, 0.248, 12.717], [3.676, 5.944, 14.215], [2.056, 1.378, 8.693], [0.452, 9.842, 11.443], [9.432, 8.337, 9.677], [8.609, 7.421, 16.929], [6.58, 6.873, 9.968], [2.244, 9.93, 13.235], [9.89, 4.137, 10.233], [10.258, 0.359, 13.847], [1.498, 8.148, 5.094], [10.365, 4.466, 8.681], [8.877, 3.319, 14.818], [6.758, 9.815, 5.463], [2.825, 8.132, 7.305], [6.295, 3.146, 9.453], [8.307, 6.558, 7.974], [2.994, 7.885, 5.697], [4.107, 7.97, 9.744], [2.821, 0.466, 9.758], [4.562, 0.469, 16.525], [8.932, 0.849, 6.514], [6.171, 6.239, 13.966], [9.318, 9.075, 5.196], [3.603, 5.219, 6.775], [0.397, 2.699, 6.766], [4.455, 2.186, 7.161], [5.073, 0.924, 6.324], [5.677, 3.525, 10.889], [0.476, 4.371, 11.427], [5.297, 2.321, 8.56], [10.45, 8.149, 7.303], [1.056, 3.74, 7.875], [4.773, 6.806, 11.928], [9.045, 8.014, 8.133], [8.076, 9.159, 7.555], [2.168, 5.763, 23.846], [5.457, 1.822, 16.646], [9.164, 5.763, 23.843], [9.264, 8.852, 18.308], [7.568, 9.993, 18.21], [3.76, 6.063, 19.82], [2.314, 9.865, 20.149], [7.371, 0.793, 19.718], [9.157, 2.953, 23.902], [2.162, 0.512, 23.852], [0.415, 1.804, 23.48], [0.419, 0.551, 21.897], [5.587, 3.519, 17.791], [9.17, 9.642, 22.383], [9.168, 0.514, 23.854], [0.414, 3.277, 22.094], [3.916, 7.052, 23.478], [3.549, 3.109, 17.994], [2.498, 8.686, 16.201], [5.665, 8.202, 23.906], [7.433, 5.866, 19.832], [5.661, 0.512, 23.839], [2.169, 8.753, 18.252], [7.423, 0.545, 21.896], [2.166, 4.39, 22.375], [9.198, 4.646, 20.252], [2.181, 4.635, 20.02], [9.154, 1.934, 19.921], [9.161, 3.406, 18.443], [5.674, 10.041, 20.3], [9.161, 4.388, 22.377], [7.402, 5.799, 21.896], [0.281, 6.203, 19.749], [4.083, 0.688, 19.81], [2.039, 7.188, 19.886], [5.659, 4.392, 22.379], [2.168, 2.954, 23.903], [9.088, 7.248, 19.727], [2.166, 8.205, 23.904], [0.033, 5.012, 18.176], [2.312, 1.88, 20.154], [4.578, 5.472, 18.033], [7.42, 8.523, 22.094], [7.39, 4.525, 18.364], [5.661, 5.76, 23.857], [9.222, 9.915, 20.219], [3.904, 0.543, 21.891], [8.235, 1.889, 15.129], [5.666, 9.634, 22.375], [5.658, 2.953, 23.903], [5.778, 9.968, 16.18], [3.917, 8.519, 22.086], [1.176, 6.666, 12.953], [3.911, 1.803, 23.472], [10.109, 6.054, 16.475], [3.913, 3.267, 22.078], [5.639, 2.0, 19.468], [7.415, 7.052, 23.48], [0.419, 8.523, 22.084], [0.42, 5.8, 21.891], [7.408, 3.273, 22.084], [0.417, 0.816, 19.835], [0.418, 7.056, 23.474], [2.167, 9.64, 22.377], [3.92, 5.796, 21.895], [7.429, 0.607, 16.398], [9.137, 6.39, 14.535], [0.512, 10.002, 18.355], [7.411, 1.806, 23.474], [9.171, 8.202, 23.906], [3.711, 0.056, 17.897], [5.578, 4.973, 20.317], [8.23, 1.572, 11.0], [1.289, 5.729, 15.575], [4.362, 8.488, 13.896], [8.0, 9.494, 14.579], [5.884, 4.399, 16.003], [9.208, 8.035, 12.215], [0.615, 2.49, 18.415], [0.495, 7.495, 17.91], [7.399, 7.619, 15.216], [7.722, 2.033, 17.868], [4.235, 10.486, 11.053], [3.085, 9.419, 14.728], [2.022, 5.538, 14.036], [10.166, 7.336, 13.486], [6.547, 7.329, 18.884], [0.059, 8.523, 14.748], [2.154, 3.163, 18.958], [9.345, 4.035, 16.246], [4.006, 7.815, 18.635], [5.318, 7.096, 17.682], [4.645, 1.479, 12.285], [3.553, 0.521, 15.265], [9.406, 10.237, 16.455]]}, "structure_after_r2SCAN": {"cell_angstrom": [10.5, 10.5, 29.0], "elements": "Si Si O O O Si O Si Si O O Si O O Si O O O O O O Si O O Si Si Si Si O O O Si O O O O Si O Si O O O O O Si O O O Si O O Si O Si O O Si O O O Si O Si O O O O O Si O Si O O O O Hf O Hf O Hf O O Hf O Hf Hf O O Hf O O O Hf O Hf O Hf O O O Hf O Hf O Hf Hf O Hf O O O O O O O O O O O O Hf O O O O Hf Hf O O Hf O O O Hf Hf Hf O Hf O O Hf O O O Ge O O O O O O O In O In Ge Ge Ge O O Ge O O Ge O O O", "tags": "01101100010001111011011010111101100111011111110010010011101000001100010021211111222212222112121221111122111221211121212122121212122221222111221111111111111111111111111", "positions_angstrom": [[5.265, 9.789, 6.15], [7.529, 5.789, 9.216], [8.204, 4.496, 13.939], [4.364, 3.748, 6.555], [8.59, 5.177, 10.32], [1.113, 3.53, 12.528], [2.082, 4.79, 7.205], [4.171, 7.804, 8.163], [0.012, 1.104, 6.877], [5.784, 9.317, 11.071], [4.382, 6.175, 7.882], [0.307, 8.926, 5.885], [2.952, 1.602, 7.36], [7.36, 2.095, 12.367], [9.73, 9.285, 10.997], [5.707, 3.886, 13.467], [6.017, 7.631, 15.946], [5.263, 8.869, 7.527], [9.679, 2.677, 10.726], [8.633, 10.459, 11.068], [6.665, 4.502, 8.675], [5.438, 7.799, 10.677], [1.784, 2.932, 9.094], [0.81, 10.486, 5.988], [10.017, 10.075, 14.841], [8.231, 9.89, 6.122], [6.685, 4.836, 14.325], [5.042, 7.156, 13.531], [2.479, 4.219, 13.087], [1.513, 2.0, 12.113], [0.596, 0.721, 8.375], [5.851, 2.756, 12.312], [10.588, 3.545, 13.778], [3.448, 6.298, 5.514], [4.139, 8.991, 5.224], [7.484, 2.025, 9.52], [1.238, 0.472, 12.57], [4.027, 6.191, 14.295], [2.056, 1.378, 8.693], [0.656, 10.014, 11.38], [9.506, 8.409, 9.658], [9.077, 7.817, 16.847], [6.597, 6.932, 9.926], [2.637, 10.2, 13.057], [9.921, 4.225, 10.242], [10.69, 0.606, 13.795], [1.498, 8.148, 5.094], [10.365, 4.466, 8.681], [9.313, 3.653, 14.767], [6.758, 9.815, 5.463], [2.825, 8.132, 7.305], [6.318, 3.138, 9.436], [8.307, 6.558, 7.974], [2.994, 7.885, 5.697], [4.099, 7.956, 9.741], [2.865, 0.532, 9.788], [5.021, 0.762, 16.442], [8.932, 0.849, 6.514], [6.543, 6.47, 13.842], [9.318, 9.075, 5.196], [3.603, 5.219, 6.775], [0.397, 2.699, 6.766], [4.455, 2.186, 7.161], [5.073, 0.924, 6.324], [5.75, 3.541, 10.884], [0.576, 4.545, 11.349], [5.297, 2.321, 8.56], [10.45, 8.149, 7.303], [1.056, 3.74, 7.875], [4.911, 6.95, 11.943], [9.045, 8.014, 8.133], [8.076, 9.159, 7.555], [2.703, 6.274, 23.792], [5.927, 2.108, 16.578], [9.699, 6.274, 23.788], [9.765, 9.256, 18.236], [8.085, 10.414, 18.174], [4.293, 6.497, 19.748], [2.83, 10.321, 20.1], [7.885, 1.236, 19.658], [9.692, 3.465, 23.848], [2.698, 1.024, 23.798], [0.95, 2.316, 23.426], [0.954, 1.062, 21.842], [6.125, 3.857, 17.684], [9.705, 10.153, 22.328], [9.704, 1.025, 23.799], [0.949, 3.788, 22.039], [4.451, 7.564, 23.424], [4.076, 3.474, 17.91], [2.907, 9.031, 16.116], [6.2, 8.714, 23.851], [7.952, 6.308, 19.767], [6.196, 1.024, 23.784], [2.668, 9.157, 18.184], [7.958, 1.057, 21.842], [2.702, 4.902, 22.32], [9.725, 5.107, 20.193], [2.72, 5.076, 19.921], [9.661, 2.376, 19.832], [9.642, 3.825, 18.357], [6.191, 10.497, 20.246], [9.696, 4.899, 22.322], [7.937, 6.31, 21.842], [0.796, 6.633, 19.662], [4.587, 1.117, 19.742], [2.553, 7.624, 19.794], [6.194, 4.904, 22.324], [2.703, 3.466, 23.848], [9.611, 7.69, 19.663], [2.701, 8.716, 23.85], [0.502, 5.423, 18.092], [2.841, 2.334, 20.103], [5.123, 5.834, 17.992], [7.955, 9.034, 22.039], [7.877, 4.92, 18.345], [6.196, 6.272, 23.802], [9.75, 10.377, 20.165], [4.439, 1.055, 21.836], [8.685, 2.217, 15.09], [6.201, 10.145, 22.321], [6.193, 3.464, 23.848], [6.242, 10.245, 16.168], [4.452, 9.03, 22.031], [1.564, 6.908, 12.84], [4.446, 2.315, 23.418], [10.574, 6.448, 16.394], [4.448, 3.778, 22.023], [6.142, 2.433, 19.417], [7.95, 7.563, 23.426], [0.954, 9.034, 22.029], [0.955, 6.311, 21.837], [7.943, 3.784, 22.029], [0.937, 1.251, 19.766], [0.954, 7.568, 23.42], [2.702, 10.152, 22.322], [4.455, 6.307, 21.84], [7.882, 0.933, 16.345], [9.52, 6.648, 14.49], [1.023, 10.412, 18.3], [7.946, 2.318, 23.42], [9.706, 8.714, 23.851], [4.169, 0.423, 17.831], [6.109, 5.47, 20.292], [8.31, 1.643, 10.987], [1.631, 5.892, 15.407], [4.734, 8.727, 13.843], [8.436, 9.793, 14.531], [6.459, 4.683, 15.9], [9.507, 8.189, 12.195], [1.135, 2.924, 18.364], [0.988, 7.891, 17.819], [7.836, 7.902, 15.11], [8.167, 2.443, 17.791], [4.233, 10.625, 11.189], [3.487, 9.718, 14.62], [2.418, 5.747, 13.888], [10.558, 7.55, 13.407], [7.071, 7.744, 18.767], [0.473, 8.748, 14.67], [2.687, 3.587, 18.878], [9.718, 4.42, 16.188], [4.516, 8.21, 18.518], [5.829, 7.462, 17.59], [4.738, 1.627, 12.397], [4.022, 0.792, 15.166], [9.891, 10.547, 16.382]]}, "run_times": ["melt and quench of 2 cells with the learned potential PET-MAD, 64 runs (167 atoms): 2,345 to 8,513 s each on 4 vCPUs (AMD EPYC, Intel Xeon).", "r²SCAN relaxation, 126 runs (167 atoms): 116 to 744 s each on 16 vCPUs (AMD EPYC, Intel Xeon).", "HSE06 single point, 4 runs (167 atoms): 436 to 985 s each on 16 vCPUs (AMD EPYC, Intel Xeon).", "r²SCAN relaxation (167 atoms): 988 s on 16 vCPUs (Intel Xeon)."]}